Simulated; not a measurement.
{"formula": "Cs4AcO4", "space_group": "C2/m", "property": "electric field gradients and quadrupole couplings", "method": {"name": "r²SCAN+rVV10", "program": "dft", "known_error": "In our tests on 74 crystals, none a known magnet or with a U, 83 quadrupole couplings lay typically 10% from the measured ones, but small ones can be far off, and in four salts with nearly degenerate d orbitals Fe's Mössbauer splittings were mostly 1.6 to 3 times too large."}, "notes": ["The gradients are for atoms at rest. Vzz is the tensor's principal value of largest size. A coupling is the size of eQVzz/h, for the isotope's tabulated quadrupole moment Q (Stone, IAEA, INDC(NDS)-0833, 2021). A site's number counts its element's sites in the structure's order.", "We haven't compared a gradient at Ac with measurement, so the known error doesn't cover it.", "The gradients are those of the magnetic state, whose order, uneven filling of the orbitals or slight distortion can give a site a gradient or an asymmetry that the structure's symmetry forbids. Where it makes a site's atoms differ, the largest is given. An NQR line leaves out the hyperfine field of that order, which would split it.", "The values leave out spin–orbit coupling.", "The remaining notes are on the crystal's structure and ground state.", "The ground state's two gaps alone don't show whether spin–orbit coupling has inverted the bands.", "Where the moments lie on non-metals, the gap in r²SCAN+rVV10 can be far narrower than a hybrid functional's.", "r²SCAN+rVV10 can choose the wrong magnetic order, or give one to a crystal that really has none."], "caution": "Some of these results are doubtful; see the notes after them.", "values": {"sites": {"Cs1": {"Vzz_1e21_V_per_m2": -15.1, "asymmetry": 0.93, "isotope": "133Cs", "quadrupole_coupling_size_MHz": 1.26, "highest_NQR_line_MHz": 0.244}, "Cs2": {"Vzz_1e21_V_per_m2": -14.9, "asymmetry": 0.17, "isotope": "133Cs", "quadrupole_coupling_size_MHz": 1.23, "highest_NQR_line_MHz": 0.263}, "Ac": {"Vzz_1e21_V_per_m2": -53.7, "asymmetry": 0.94}, "O1": {"Vzz_1e21_V_per_m2": 10.4, "asymmetry": 0.1, "Vzz_axis": "towards a neighbouring Ac", "isotope": "17O", "quadrupole_coupling_size_MHz": 6.41, "highest_NQR_line_MHz": 1.92}, "O2": {"Vzz_1e21_V_per_m2": 1.26, "asymmetry": 0.19, "Vzz_axis": "towards a neighbouring Cs", "isotope": "17O", "quadrupole_coupling_size_MHz": 0.78, "highest_NQR_line_MHz": 0.232}}}, "structure": {"cell": {"a": 13.896, "b": 3.989, "c": 10.046, "beta": 123.7}, "sites": [["Cs", "4i", 0.1988, 0, 0.8061], ["Cs", "4i", 0.3962, 0, 0.5996], ["Ac", "2a", 0, 0, 0], ["O", "4i", 0.1712, 0, 0.2657], ["O", "4i", 0.4229, 0, 0.0781]], "relaxed_in": "r²SCAN+rVV10", "starting_structure": "a calculated one from the Alexandria database"}, "ground_state": {"method": "r²SCAN+rVV10", "program": "dft", "energy_above_hull_meV_per_atom": 67, "magnetic_order": "antiferromagnetic"}, "notes_on_the_results": {"notes": ["By Löwdin's projections, O1's p orbital along the axis of Vzz holds 1.38 electrons, and the two across it 1.68 each on average; O2's p orbital along the axis of Vzz holds 1.58 electrons, and the two across it 1.64 each on average. These counts move charge from anions to cations, so they compare only between sites with like neighbours, and to about 0.03 electron. In our tests such counts followed large changes of a gradient, but not always those of about 10%.", "Where the asymmetry is near 1, Vzz's sign and axis say little."]}, "run_times": {"this_property": ["r²SCAN+rVV10 single point with electric field gradients (18 atoms, 200 k-points, spin-polarised): 35 s on 16 vCPUs (Intel Xeon).", "r²SCAN+rVV10 single point (18 atoms, 200 k-points, spin-polarised): 84 s on 16 vCPUs (Intel Xeon).", "Together these used 32 vCPU-minutes."]}}